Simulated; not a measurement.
{"material": "amorphous Si₄₆Ge₂₉Al₁₃B₁₂ oxide", "nominal_atomic_percent": {"Al": 4.52, "B": 4.17, "Ge": 10.09, "O": 65.22, "Si": 16.0}, "how_its_cells_were_made": "The learned potential PET-MAD-S 1.6 cooled 6 melts of about 100 atoms (starting temperature 3900 to 4500 K) at 110 to 120 K/ps, with its pressure corrected to DFT's, to 45% of their starting temperature, and then to 300 K in a few ps. VASP, in r²SCAN+rVV10 without spin, then relaxed each glass's atoms and volume at 0 K. Springs kept the hot anions from pairing. So fast a quench leaves more disorder than a real glass has, and the composition may really crystallise or unmix.", "cell": "Number 4 of 6. One cell's values scatter about the glass's.", "atoms_in_the_cell": {"Al": 5, "B": 3, "Ge": 10, "O": 64, "Si": 16}, "structure": {"method": "A learned potential's quench, last relaxed in r²SCAN+rVV10 by our DFT code.", "cubic_cell_side_angstrom": 11.346, "positions_angstrom": {"Al": [[11.24, 2.75, 8.89], [1.03, 1.39, 5.65], [7.94, 7.79, 3.35], [9.4, 4.69, 10.57], [1.18, 4.49, 10.58]], "B": [[5.11, 7.6, 2.9], [6.17, 1.61, 6.29], [0.37, 0.61, 10.32]], "Ge": [[1.57, 7.58, 0.57], [10.76, 7.72, 10.11], [2.64, 4.61, 4.11], [8.14, 1.79, 4.36], [6.78, 10.84, 8.2], [9.09, 4.57, 2.62], [7.13, 10.8, 0.19], [0.14, 1.24, 2.73], [6.45, 5.73, 1.54], [1.83, 4.79, 7.23]], "O": [[3.1, 10.14, 9.41], [10.9, 3.71, 10.43], [8.9, 9.08, 2.71], [8.23, 3.26, 3.41], [8.09, 9.85, 7.66], [1.62, 6.46, 7.21], [8.48, 7.45, 4.93], [5.06, 8.47, 10.16], [9.69, 9.0, 9.58], [10.21, 2.01, 1.77], [0.86, 1.38, 9.36], [8.41, 0.28, 3.55], [2.61, 9.01, 0.38], [5.97, 0.29, 1.17], [7.88, 6.02, 2.66], [3.66, 0.24, 0.03], [3.41, 4.15, 7.16], [10.9, 6.57, 5.5], [1.62, 8.72, 4.34], [0.23, 2.07, 4.22], [10.38, 0.83, 10.7], [1.12, 4.16, 8.68], [0.13, 2.26, 6.92], [11.23, 8.07, 0.4], [4.06, 2.25, 1.62], [5.61, 2.29, 10.86], [9.39, 4.69, 0.98], [6.57, 6.58, 0.04], [4.01, 3.75, 4.7], [1.16, 4.48, 5.42], [9.95, 6.21, 9.91], [3.97, 8.26, 3.25], [9.92, 4.21, 6.0], [5.01, 6.29, 2.37], [2.17, 3.36, 0.08], [2.16, 3.96, 2.61], [6.3, 8.18, 3.04], [7.38, 7.83, 9.2], [9.39, 7.62, 7.37], [10.55, 9.1, 5.43], [8.76, 11.15, 1.04], [2.65, 1.88, 5.91], [6.9, 0.82, 7.12], [6.51, 1.8, 4.97], [10.86, 10.93, 2.67], [7.75, 4.14, 10.18], [3.44, 7.97, 8.15], [1.06, 10.97, 10.96], [9.57, 2.88, 8.27], [2.77, 6.29, 4.42], [1.63, 1.43, 1.87], [1.37, 9.04, 6.92], [7.07, 11.31, 9.88], [0.93, 11.07, 5.36], [7.15, 9.08, 0.26], [0.94, 7.99, 9.26], [9.13, 1.72, 5.78], [5.29, 9.96, 7.98], [8.07, 2.05, 0.25], [1.69, 6.09, 11.01], [5.1, 2.27, 6.77], [10.56, 4.92, 3.5], [1.75, 7.12, 2.23], [6.48, 4.04, 1.19]], "Si": [[2.5, 7.65, 3.55], [2.59, 10.44, 10.92], [6.96, 3.19, 11.19], [8.63, 8.54, 8.44], [4.25, 9.14, 8.91], [6.54, 7.97, 10.57], [1.83, 7.89, 7.92], [9.78, 7.72, 5.79], [9.92, 2.75, 6.72], [4.8, 1.29, 0.54], [3.8, 2.93, 6.12], [2.51, 2.77, 1.52], [9.27, 10.6, 2.63], [10.91, 5.04, 5.07], [9.45, 1.31, 0.54], [0.78, 9.5, 5.49]]}}, "density": {"method": "The volume that VASP's r²SCAN+rVV10 gave after the learned potential's quench.", "known_error": "It was 4% from the measured density (root mean square) in 45 oxide glasses and dense films.", "g_per_cm3": 2.69}, "thermal_conductivity": {"method": "Calculated by the harmonic theory of Allen and Feldman, in r²SCAN+rVV10 without spin, by our plane-wave PAW DFT code. That relaxed the cell's atoms again at its volume, to 0.003 eV/Å, and found its force constants by perturbation theory, at 500 eV and Γ. They were interpolated to 4×4×4 wavevectors, with the long-ranged forces of the Born charges. A mode's diffusivity sums its couplings to the others by the heat flux, and we gave that sum's delta function a Gaussian's standard deviation of 1.4 meV, which is four spacings of the lower half of the modes. The modes have Bose–Einstein statistics, and the structure is frozen at every temperature. Anharmonicity, the long free paths of sound waves, any electrons' heat and a film's interfaces are left out.", "known_error": "It usually reads low, and it failed its check on films. For about 55 bulk oxide glasses at room temperature, it gave a median 0.8 of the measured value, and 0.65 to 1.1 for eight in ten. About a quarter of those were measured as diffusivities, which we multiplied by our own heat capacities. For 19 oxide and nitride films the median was 0.8 too, but that range was 0.5 to 1.6, and it predicted the changes between one laboratory's films no better than assuming none. In–Zn and In–Ga–Zn oxides read 0.45 to 0.75, and no oxide of Hf or Zr could be checked. Other temperatures are nearly unchecked, and the cold values can be much lower still, as Si₃N₄'s was at 100 K.", "at_300_k_w_per_m_k": 0.698, "along_x_y_and_z_at_300_k_w_per_m_k": [0.757, 0.69, 0.647], "by_temperature_w_per_m_k": {"100 K": 0.385, "150 K": 0.511, "200 K": 0.595, "250 K": 0.654, "300 K": 0.698, "400 K": 0.758, "500 K": 0.796, "600 K": 0.821}}, "dielectric_response": {"method": "Perturbation theory in r²SCAN+rVV10 by our DFT code, on a shifted 2×2×2 mesh, with the ions' part from the harmonic modes at Γ. One soft mode can dominate that part in a cell.", "known_error": "These weren't themselves checked against measurements. In 356 oxide cells both constants were a median 2% above those of a method in VASP, whose static constant erred by about 25% against measured oxides. That one was 1.6 to 1.8 times too high for five of nine films with much La or Zr, and only 0.4 to 0.6 of the four highest measured constants, those of Nb₂O₅, SrTa₂O₆, LaLuO₃ and a bismuth borate.", "electronic_dielectric_constant": 2.33, "static_dielectric_constant": 4.8, "mean_born_charges_e": {"Al": 2.73, "B": 2.22, "Ge": 3.22, "O": -1.63, "Si": 3.25}}, "run_times": ["r²SCAN+rVV10 relaxation, perturbation theory with a field and Allen–Feldman sums in our DFT code (98 atoms): 476 s on 16 vCPUs (AMD EPYC)."]}